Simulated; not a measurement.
{"formula": "C13H8ClNO4", "space_group": "Cc", "property": "orbital make-up of the electronic states", "method": {"name": "r²SCAN+rVV10, with Löwdin's projections of the states", "program": "our DFT code", "known_error": "In our tests on 61 crystals, our DFT code and VASP agreed within 0.05 eV on a centre and 1 point on a share nine times in ten, but another choice of orbitals often changes a share by 10 to 60% of itself, and typically moves a centre by 0.1 eV, or by 0.3 for an early metal's d and 0.7 for a metal's p."}, "notes": ["Our DFT code projects the states on free atoms' orbitals, made orthogonal by Löwdin's method, and our own script averages over energy, so counts and shares are approximate.", "A shell's centre is the mean energy of the middle 80% of its filled states, over all its element's atoms, and its marks are the means around their 10% and 90% points. Its count includes its share of the bonds, so a formally empty shell has one too.", "What a shell has below the lowest energy that is counted, as in the 2s bands of N, O and F, is left out, so its count can be short.", "Energies are from the valence-band top, and states are counted down to −12 eV. A shell may have gaps between its marks, so its centre is a mean and needn't be a level. Weight in a distant band can pull a mark far out, and the centre too.", "The shares of the highest filled and the lowest empty state are means over any states that are degenerate with them. Those within 0.3 eV can differ, since a flatter band nearby can outweigh that state.", "The rest of the states lies in shells that aren't named, such as most elements' outer s, or in no orbital, as between the atoms.", "The remaining notes are on the crystal's structure and ground state.", "In a crystal of molecules, the gap in r²SCAN+rVV10 was typically 35 to 45% narrower than by G₀W₀ in our tests."], "structure": {"cell": {"a": 8.295, "b": 11.116, "c": 13.498, "beta": 109.01}, "sites": [["C", "4a", 0, 0.0562, 0], ["C", "4a", 0.0025, 0.1095, 0.8267], ["C", "4a", 0.1596, 0.1076, 0.0412], ["C", "4a", 0.1623, 0.1613, 0.8706], ["C", "4a", 0.1782, 0.2423, 0.5119], ["C", "4a", 0.222, 0.1822, 0.4347], ["C", "4a", 0.2431, 0.1621, 0.9784], ["C", "4a", 0.2843, 0.2457, 0.6151], ["C", "4a", 0.378, 0.1228, 0.4618], ["C", "4a", 0.4027, 0.2327, 0.0221], ["C", "4a", 0.4235, 0.4426, 0.3922], ["C", "4a", 0.4383, 0.184, 0.6416], ["C", "4a", 0.4855, 0.1228, 0.5653], ["H", "4a", 0.1061, 0.4246, 0.0866], ["H", "4a", 0.1355, 0.1805, 0.3549], ["H", "4a", 0.2243, 0.2027, 0.8201], ["H", "4a", 0.2463, 0.2961, 0.6726], ["H", "4a", 0.4134, 0.0758, 0.4016], ["H", "4a", 0.4416, 0.4877, 0.5509], ["H", "4a", 0.4421, 0.3903, 0.2425], ["H", "4a", 0.5219, 0.1834, 0.7222], ["O", "4a", 0.0229, 0.3052, 0.4817], ["O", "4a", 0.1576, 0.0687, 0.2085], ["O", "4a", 0.4, 0.1088, 0.1876], ["O", "4a", 0.4179, 0.3177, 0.0798], ["N", "4a", 0.245, 0.095, 0.1539], ["Cl", "4a", 0.2268, 0.489, 0.8384]], "relaxed_in": "r²SCAN+rVV10", "starting_structure": "a measured one from the Crystallography Open Database"}, "values": {"filled_shells": {"C 2p": {"electrons_per_atom": 2.7, "centre_eV": -4.48, "lower_mark_eV": -9.2, "upper_mark_eV": -0.6}, "H 1s": {"electrons_per_atom": 0.7, "centre_eV": -5.33, "lower_mark_eV": -9.3, "upper_mark_eV": -2.7}, "O 2p": {"electrons_per_atom": 4.4, "centre_eV": -3.72, "lower_mark_eV": -8.2, "upper_mark_eV": -1.1}, "N 2p": {"electrons_per_atom": 1.8, "centre_eV": -7.74, "lower_mark_eV": -8.3, "upper_mark_eV": -6.4}, "Cl 3p": {"electrons_per_atom": 5.0, "centre_eV": -2.86, "lower_mark_eV": -6.2, "upper_mark_eV": -1.0}}, "shares_within_0.3_eV_of_the_valence_band_top_percent": {"C 2p": 86, "O 2p": 9, "Cl 3p": 3, "the rest": 1}, "shares_within_0.3_eV_of_the_conduction_band_bottom_percent": {"O 2p": 42, "C 2p": 31, "N 2p": 24, "the rest": 3}, "shares_of_the_highest_filled_state_percent": {"C 2p": 86, "O 2p": 8, "Cl 3p": 5, "the rest": 1}, "shares_of_the_lowest_empty_state_percent": {"O 2p": 42, "C 2p": 31, "N 2p": 24, "the rest": 3}}, "ground_state": {"method": "r²SCAN+rVV10", "program": "our DFT code", "energy_above_hull_meV_per_atom": 400, "magnetic_order": "none"}, "notes_on_the_results": {"notes": ["The remaining notes are on the crystal's structure and ground state.", "Its volume ends 7% smaller and its cell's b ends 6% shorter than in the measured structure from which it began. The calculation leaves out thermal and zero-point expansion."]}, "run_times": {"this_property": ["Our DFT code, r²SCAN+rVV10 single point with density of states (54 atoms, 48 k-points, 405-point k-mesh for the density of states): 2.7 min on 16 vCPUs (AMD EPYC)."]}}